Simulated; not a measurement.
{"formula": "Ag2InAlO4", "space_group": "P-3m1", "property": "point defect", "of": {"defect": "Ag vacancy"}, "method": {"name": "r²SCAN supercell at one k-point, searched from several starting structures in PBEsol, corrected for its size, and set against HSE06's band edges", "program": "VASP 6.6.1, with our DFT code for the band edges and the permittivity, and pydefect 0.10.1 for the correction", "known_error": "This sort of defect wasn't checked systematically, but donors' levels deeper than 0.1 eV were 0.4 eV from measured ones on average, and anion vacancies' 0.6 eV, and localised holes were up to 0.8 eV too deep; formation energies were 0.5 eV off for Schottky and Frenkel pairs, nearly all in halides, and a like calculation of neutral oxygen vacancies was 0.8 eV off."}, "notes": ["Charges from +1 to −1 were calculated, in a supercell of 96 atoms whose images lie 10.6 Å apart. There, at one mean-value k-point, away from Γ, VASP relaxed ten defect structures with PBEsol, and then, with r²SCAN, the best at each charge that the defect held. A relaxation stops, often at its first step in the second functional, once it is predicted to gain under 4 meV more in the first or 8 meV in the second, and that gain is counted. One that runs out of steps may have up to 50 meV left. The size correction (after Kumagai and Oba) uses a static permittivity of 7.8 to 10.8 by axis.", "The remaining notes are on the crystal's structure and ground state.", "r²SCAN puts Cu's and Ag's filled d levels too high, so such a compound's gap is typically 0.8 to 1.5 eV too narrow, and can close."], "caution": "Some of these results are doubtful; see the notes after them.", "structure": {"cell": {"a": 3.071, "c": 12.557}, "sites": [["Ag", "2d", "1/3", "2/3", 0.2604], ["In", "1a", 0, 0, 0], ["Al", "1b", 0, 0, 0.5], ["O", "2d", "1/3", "2/3", 0.094], ["O", "2d", "1/3", "2/3", 0.4279]], "relaxed_in": "r²SCAN", "starting_structure": "a calculated one from the Open Quantum Materials Database"}, "values": {"host_band_gap_eV": 2.04, "stable_charges": [0, -1], "further_charges_may_be_stable": true, "transition_levels": [{"charges": "0/-1", "above_valence_band_eV": 0.27, "below_conduction_band_eV": 1.78, "kind": "hole localised at the defect"}], "formation_energy_with_fermi_level_at_valence_band_top_eV": {"0": 2.17, "-1": 2.44}, "formation_energy_with_fermi_level_in_mid_gap_eV": 1.42, "growth_for_these_energies": {"chemical_potentials_from_elements_at_0_K_eV": {"Ag": 0.0}, "in_equilibrium_with": ["the phases into which the crystal would decompose, in its place", "elemental Ag", "solid AgInO₂ from the Materials Project", "solid In₂O₃ from the Materials Project"]}, "unpaired_electrons": {"0": 1, "-1": 0}, "capture_of_a_carrier": {"charge_before": 0, "captures": "electron", "zero_phonon_line_eV": 1.78, "relaxation_energy_eV": 0.73, "mean_phonon_energy_meV": 63, "huang_rhys_factor": 11.6, "classical_barrier_to_nonradiative_capture_eV": 0.38, "emission_peak_if_radiative_eV": 1.05, "emission_width_at_300_K_eV": 0.55}}, "ground_state": {"method": "r²SCAN", "program": "our DFT code", "energy_above_hull_meV_per_atom": 96, "magnetic_order": "none"}, "notes_on_the_results": {"notes": ["Aligned by the mean electrostatic potential, HSE06's valence-band top lies 0.69 eV below r²SCAN's, and its conduction-band bottom 0.20 eV above r²SCAN's, whose gap is 1.15 eV with the supercell's settings. Unless it is said below, a deep level stays put while those edges move, so its depth changes by that edge's shift.", "At the level (0/−1) the hole is localised on a single O (one with 3 Al neighbours). Its energy is taken from the orbital that it empties, in the distorted cell with that orbital filled, since r²SCAN would spread it out, and moves with the valence-band top from r²SCAN to HSE06. It isn't known whether the defect can turn positive, since no starting structure put a second hole into the first one's distortion.", "At a charge of −1, its 2 nearest O (at first 2.10 Å away) move by under 0.05 Å on average. At a charge of 0 the defect has the localised hole. 69% of its orbital is on one O. The O's 3 bonds to Al, of 1.91 Å, lengthen by 0.11 Å.", "By these energies the crystal can't form from O₂ at 1000 K and 1 bar (−1.10 eV for O), so, of the growths that its competing phases allow, the one that needs the least of that gas is taken, whether or not it is the best. These energies put the crystal 96 meV per atom above its competing phases of other formulas, so it is taken as level with them, which narrows the chemical potentials' range or fixes them.", "At a charge of 0 the defect can capture an electron from the conduction-band bottom, which frees 1.78 eV. The atoms then move, by 1.4 amu^½ Å in mass-weighted distance, and give 0.73 eV to phonons, so the emission peaks at 1.05 eV. Of that relaxation, 0.18 eV is the correction for the cell's size, mostly for the ions' polarisation beyond it. The motion and its forces are only those within the cell. By the forces that set off that motion, the phonons' mean energy is 63 meV, and so the Huang–Rhys factor is 12. That makes the band 0.50 eV wide at half its height in the cold, and 0.55 eV at 300 K. The two states' parabolas cross 0.38 eV up, which is the classical barrier to capture without light. Any error in HSE06's gap passes into these energies. Stiff modes rule the phonons' mean energy, so the Huang–Rhys factor is a lower bound. In our tests in GaN, this method's emission peaks were 0.15 to 0.9 eV too low.", "With the Fermi level at the valence-band top, the formation energy is 3.94 eV at a charge of +1. By these runs that charge is never stable, and in a larger cell the defect may not keep it.", "No growth is in equilibrium with so unstable a crystal. Its own atoms' chemical potentials are on average 0.10 eV higher than those that are used, and one element's may be many times that, which would shift the formation energies, but not the levels."]}, "run_times": {"this_property": ["Our DFT code, r²SCAN single point (8 atoms, 144 k-points): 8 s on 4 vCPUs (Intel Xeon).", "Our DFT code, HSE06 single point with band energies (8 atoms, 225 k-points, bands at 2 k-points): 27 s on 16 vCPUs (AMD EPYC).", "Our DFT code, r²SCAN single point with band energies (8 atoms, 225 k-points, bands at 4 k-points): 9 s on 4 vCPUs (Intel Xeon).", "Our DFT code, r²SCAN DFPT Γ-point phonons, permittivity and Born charges with their ground state (8 atoms, 225 k-points, further k-points of its own for the field's response): 31 s on 16 vCPUs (AMD EPYC).", "pydefect, finite-size charge corrections, 12 runs: 2 to 4 s each on 4 vCPUs (AMD EPYC), summing to 36 s.", "Its runs, timed or not, include those on the perfect crystal, and any on an element, but not those behind its hull of competing phases."]}}